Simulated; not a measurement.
{"formula": "LiTiO(PO4)", "space_group": "Pnma", "property": "band gap under pressure", "method": {"name": "r²SCAN, from cells of slightly less and more volume with the shape and atoms relaxed, at 0 K", "program": "dft", "known_error": "In our tests of r²SCAN on nine mostly stiff crystals without moments, the gap's dE/d ln V was on average 1.0 eV from the measured one and its dE/dP 7 meV per GPa, though a soft crystal's error per GPa can be many times that."}, "notes": ["The remaining notes are on the crystal's structure and ground state.", "In a wide-gap oxide of Ti, V, Nb, Ta, Mo or W, the gap in r²SCAN is typically 0 to 15% below the measured edge of absorption, by our tests."], "values": {"gap_slope_with_pressure_meV_per_GPa": 21.1, "gap_slope_with_log_volume_eV": -2.26, "least_direct_gap_slope_with_log_volume_eV": -2.24, "hydrostatic_bulk_modulus_GPa": 107}, "structure": {"cell": {"a": 7.377, "b": 6.385, "c": 7.244}, "sites": [["Li", "4a", 0, 0, 0], ["Ti", "4c", 0.1654, 0.25, 0.2796], ["P", "4c", 0.374, 0.25, 0.8714], ["O", "4c", 0.0489, 0.25, 0.5141], ["O", "4c", 0.206, 0.25, 0.9984], ["O", "4c", 0.3889, 0.25, 0.3456], ["O", "8d", 0.1282, 0.5563, 0.2464]], "relaxed_in": "r²SCAN", "starting_structure": "a measured one from the Crystallography Open Database"}, "ground_state": {"method": "r²SCAN", "program": "dft", "energy_above_hull_meV_per_atom": 0, "band_gap_eV": 3.66, "magnetic_order": "none"}, "notes_on_the_results": {"notes": ["With 2% less and more volume (steps of 0.02 in ln V), and the shape and atoms relaxed, the pressure changes by +2.29 and −1.99 GPa, which is a bulk modulus of 107 GPa. Each 1% of volume changes a by 0.45%, b by 0.16% and c by 0.39%.", "The r²SCAN gap changes by +46 meV when squeezed and by −44 meV when stretched, so dE/d ln V is −2.26 eV and dE/dP is 21.1 meV per GPa.", "The least direct gap changes by +45 meV when squeezed and by −44 meV when stretched, so its dE/d ln V is −2.24 eV and its dE/dP is 21.0 meV per GPa."]}, "run_times": {"this_property": ["r²SCAN relaxation in a fixed cell, 8 runs (32 atoms, 120 k-points): from 16 s (3 steps) to 32 s (6 steps) on 16 vCPUs (AMD EPYC), summing to 3.0 min.", "r²SCAN single point with band energies, 3 runs (32 atoms, 36 k-points, bands at 47 k-points): 11 to 18 s each on 16 vCPUs, summing to 42 s.", "Together these used 60 vCPU-minutes."]}}